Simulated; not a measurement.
{"reaction": "[Ga(H₂O)₆]³⁺ + H₃SiO₄⁻ ⇌ [Ga(H₃SiO₄)(H₂O)₅]²⁺ + H₂O", "what": "Binding of H₃SiO₄⁻, to give Ga(III) with 1 × silicate, at a net charge of +2", "ligand": {"name": "silicate", "as_a_neutral_molecule": "H₄SiO₄", "SMILES_without_its_movable_protons,_and_with_its_donors_numbered": "[O-:1][Si]([O-:2])([O-:3])[O-:4]"}, "about": "An equilibrium in water at 25 °C and infinite dilution, of the sort that decides what wet etches, cleans and polishes dissolve and keep in solution. A complex here has one central atom, and is given in its lowest form found, with whatever number of bound waters that has. Ions and ligands are crossed to fill series, so many of these species would really precipitate, polymerise or react further, or form too slowly to be seen, and none of that is considered.", "series": ["Binding of H₃SiO₄⁻, to give M(III) with 1 × silicate, at a net charge of +2", "Binding of L, with a charge of −1, to give Ga(III) with 1 × L, at a net charge of +2", "Binding of H₃SiO₄⁻, to give Ga(III) with n × silicate, at a net charge of +3 − n"], "method": {"solvent": "There are two models of the water, both inside a continuum. The fuller one gives each solute 12 explicit outer waters, beyond any that are bound to its centre. The other has no outer waters. The continuum has no hydrogen bonds, and hydrates small or highly charged ions too weakly, so without outer waters a reaction that neutralises charge is often too favourable by many powers of ten.", "structures": "The learned potential OrbMol-v2, with a cheap continuum and corrections from DFT, searched the number of bound waters, the donors, the protons' places, the shape and the conformation. The lowest forms were then relaxed in B3LYP-D4 by PySCF, in C-PCM water with SMD's radii, with def2-SVP on H to F, def2-TZVP on heavier atoms (less the main groups' f functions), and diffuse functions on N, chalcogens and halogens. They were ranked by their free energy in ωB97M-V, the main method, less 8 kJ/mol for each bound water, which is our estimate of its gain from outer waters. The lowest was given outer waters, as were any close second and any likely form with one or two more bound waters, which may last only among outer ones. The lowest of those was then taken, by that method and the potential's vibrations, or by DFT's own where those were in doubt. It's used in every method. The model with no outer waters uses the form from which that cluster was begun, which needn't be its own lowest. Except under its clusters, a species is described below as it is with no outer waters.", "outer_waters": "The learned potential searched about 250 arrangements of the outer waters on that form, and B3LYP-D4 relaxed the whole of the likeliest cluster in which the solute keeps its protons and ligands. Its vibrations are from one-sided differences of DFT's forces, less the potential's estimate of their anharmonic error. A solute X has the chemical potential of X(H₂O)₁₂, less that of (H₂O)₁₂ at a twelfth of the liquid's concentration. One minimum so stands for the liquid's many arrangements. Bound waters may come off as it relaxes, which leaves more than 12 outer ones, and those further ones are subtracted at water's own chemical potential. The solute's conformation isn't searched again among the waters, so it may keep an inner hydrogen bond that they would really open. A free ligand, or an ion with only water's ligands, usually has the mean of two or three independent searches. Any CCSD(T) value with outer waters is ωB97M-V's, plus what CCSD(T) changes in the reaction without them, in which each proton is for this counted as H₃O⁺ less H₂O. There is none if a species has another form among the waters.", "free_energies": "All methods share the terms for nuclear motion: a rigid rotor with B3LYP-D4's unscaled harmonic vibrations, from differences of its forces, with Grimme's free-rotor entropy for modes under about 100 cm⁻¹. Small imaginary wavenumbers, which waters' nearly free turns often give, count as real. The terms include the spin's multiplicity and the symmetry number, which for a complex and its clusters is that of its donors on the nearest ideal polyhedron, halved if it's chiral and its ligand isn't. A linear complex has the whole molecule's, if that is larger. Other forms, conformers and orbital degeneracy aren't counted. Solutes are at 1 mol/L, and water is the pure liquid.", "energies": "Final energies are single points by PySCF, in the def2-TZVPD basis with density fitting, in SMD's continuum of water at 25 °C, with SMD18's radii for Br and I and at least 2 Å for each metal. Elements past Kr have def2's scalar-relativistic core potentials, and there is no other relativity, no spin–orbit coupling and no counterpoise correction. The second continuum is C-PCM, with 1.2 times the van der Waals radii (1.32 Å for H, and at least 2.4 Å for metals) and no surface tensions. The values in a vacuum are on the same structures. There most ions with two or more negative charges don't bind their last electrons, which only the basis holds in. CCSD(T) is a composite estimate of its basis limit in a vacuum, with ωB97M-V's solvation energy added: Hartree–Fock in quadruple zeta, MP2's correlation extrapolated from triple and quadruple zeta (both by PySCF), and Psi4's DLPNO-CCSD(T) less its local MP2 in triple zeta, with its normal cut-offs, but for a tight one on pairs and looser ones on triples. The bases are jun-cc-pV(n+d)Z for H, B to F and Al to Cl, cc-pwCVnZ for the d block, and aug-cc-pwCVnZ less its highest diffuse shell for the heavier p block, with core potentials from Cu on. The d block's outer cores and the heavier p block's d shells are correlated, and other cores are frozen. On 14 small reactions of ours, the local approximation was 0.014 eV (0.6% of their mean size) from canonical CCSD(T) on average, and at most 0.04 eV (3%), and bound every complex a little too weakly.", "water": "With outer waters, a water molecule's chemical potential is the step from (H₂O)₁₂ to (H₂O)₁₃, by the means of about 16 searches of each. Without them, it's that of one molecule in the continuum, at 55.34 mol/L.", "properties": "Charges, spins and Wiberg's bond orders are of ωB97M-V's orbitals in SMD, in intrinsic atomic orbitals that are built on the free atoms' Hartree–Fock orbitals. The frontier levels are that calculation's too, where the lowest empty one is often a diffuse state, and the dipole is about the centre of mass.", "tests": "Of 464 species that were searched again with twice the starts, 13 came out over 14 kJ/mol lower with outer waters, which is 2.5 powers of ten in a constant, and 13 as much higher. The largest fall was 25 kJ/mol. Of 925 searches of outer waters on ions that had several, 1 ended over 25 kJ/mol above their middle one, or the lower of two. Such a stray is left out, but wouldn't be noticed in a complex with a ligand, which nearly always has only one. In 189 reactions with no outer waters, ωB97M-V/def2-QZVPPD was 2.9 kJ/mol from the main method on average (4.2% of their free energies' mean size). In 189 reactions with no outer waters, ωB97M-V by Psi4 was 0.9 kJ/mol from the main method on average (1.3% of their free energies' mean size).", "runs": "The runs below include those on rival forms, whose warnings needn't apply to the forms that are used."}, "results": [{"model": "with 12 outer waters", "equation": "[Ga(H₂O)₆]³⁺ + H₃SiO₄⁻ ⇌ [Ga(H₃SiO₄)(H₂O)₅]²⁺ + H₂O", "known_error": "Against 553 binding constants that were measured, or follow from measured constants, ωB97M-V's values with 12 outer waters were 2.5 powers of ten off on average (50% of their mean size), with a mean error of +1.8. The other methods' average misses were: PBE0-D3(BJ) 3.3, r²SCAN-D4 2.9, CCSD(T) 2.5 (on 131). Between like-charged cases that differ only in the ion or the ligand, the 2741 changes were off by 67% of their measured mean size, and 92% of the 1754 of a power of ten or more had the right sign. Within one oxidation state, the 2708 changes were off by 67% of their measured mean size, and 92% of the 1736 of a power of ten or more had the right sign. The check of ωB97M-V, whose marks were 2 powers of ten, 50% and 85%, was missed. For the 270 with a ligand that we class, like this one, as binding by one donor, the mean error was +0.3, with a standard deviation of 1.9. For the 51 with this case's charges, the mean error was +0.3, with a standard deviation of 2.1. For the 7 with this ion, the mean error was +3.3, with a standard deviation of 3.2. For the 5 with this ligand, the mean error was −0.6, with a standard deviation of 1.7.", "scatter": "Independent searches of one solute's outer waters scatter by about 6 kJ/mol, which here is a standard deviation of about 1.3 in the value.", "log₁₀ K of binding": {"ωB97M-V": 6.9, "PBE0-D3(BJ)": 6.5, "r²SCAN-D4": 5.6, "CCSD(T)": 7.7}, "agreement": "The 4 methods agree in sign, and span 2.1, or 30% of ωB97M-V's value. They share the structures and the model of the water, whose errors aren't in that spread."}, {"model": "with no outer waters", "equation": "[Ga(H₂O)₆]³⁺ + H₃SiO₄⁻ ⇌ [Ga(H₃SiO₄)(H₂O)₅]²⁺ + H₂O", "known_error": "Against 553 binding constants that were measured, or follow from measured constants, ωB97M-V's values with no outer waters were 9.3 powers of ten off on average (185% of their mean size), with a mean error of +9.3. The other methods' average misses were: PBE0-D3(BJ) 10.0, r²SCAN-D4 10.1, LC-ωPBE-D3(BJ) 10.4, CCSD(T) 9.1 (on 188). Between like-charged cases that differ only in the ion or the ligand, the 2741 changes were off by 121% of their measured mean size, and 93% of the 1754 of a power of ten or more had the right sign. Within one oxidation state, the 2708 changes were off by 120% of their measured mean size, and 93% of the 1736 of a power of ten or more had the right sign. The check of ωB97M-V, whose marks were 2 powers of ten, 50% and 85%, was missed. For the 270 with a ligand that we class, like this one, as binding by one donor, the mean error was +6.9, with a standard deviation of 5.1. For the 51 with this case's charges, the mean error was +10.5, with a standard deviation of 5.4. For the 7 with this ion, the mean error was +16.2, with a standard deviation of 8.6. For the 5 with this ligand, the mean error was +8.7, with a standard deviation of 4.0.", "log₁₀ K of binding": {"ωB97M-V": 19.6, "PBE0-D3(BJ)": 20.4, "r²SCAN-D4": 20.3, "LC-ωPBE-D3(BJ)": 20.0, "CCSD(T)": 20.5}, "agreement": "The 5 methods agree in sign, and span 0.9, or 5% of ωB97M-V's value. They share the structures and the model of the water, whose errors aren't in that spread.", "in_another_continuum": {"ωB97M-V in C-PCM": 30.9}}], "free_energy's_parts_kJ_per_mol": {"ωB97M-V energy in a vacuum": -1469.0, "ωB97M-V SMD solvation": 1336.0, "B3LYP-D4 nuclear motion, with spin and symmetry": 21.0, "total with no outer waters": -111.9, "ωB97M-V change to the model with outer waters": 72.7, "total with 12 outer waters": -39.2}, "species": [{"species": "[Ga(H₂O)₆]³⁺", "spin": "singlet", "coordination_number": 6, "shape": "octahedral", "bonds_to_the_centre": [{"donor": "H₂O", "B3LYP-D4_lengths_Å": [1.991, 1.992, 1.993, 1.997, 1.997, 1.997], "ωB97M-V_bond_orders": [0.4, 0.4, 0.4, 0.41, 0.41, 0.41]}], "ωB97M-V_charges_e": {"Ga": 1.45, "H₂O, on average": 0.26}, "most_positive_proton": {"on": "O", "ωB97M-V_charge_e": 0.459, "B3LYP-D4_bond_length_Å": 0.974}, "ωB97M-V_levels_eV": {"highest filled": -13.334, "lowest empty": 0.024}, "ωB97M-V_dipole_D": 5.44, "ωB97M-V_SMD_solvation_energy_kJ_per_mol": -2002.0, "CCSD_T1_diagnostic": 0.0099, "B3LYP-D4_zero_point_energy_kJ_per_mol": 399.4, "symmetry_number": 24, "searched": {"relaxations by the learned potential": 264, "constitutions ranked by DFT": 7, "forms that DFT began to relax": 4}, "its_clusters_with_outer_waters": [{"hydrogen_bonds_given_to_the_outer_waters": 12, "hydrogen_bonds_taken_from_them": 1, "ωB97M-V_charge_on_them_e": 1.03, "B3LYP-D4_bonds_to_the_centre_Å": {"H₂O": [1.981, 1.985, 1.989, 1.994, 2.031, 2.034]}, "ωB97M-V_chemical_potential_less_that_with_no_outer_waters_kJ_per_mol": -91.6}, {"hydrogen_bonds_given_to_the_outer_waters": 12, "hydrogen_bonds_taken_from_them": 2, "ωB97M-V_charge_on_them_e": 1.04, "B3LYP-D4_bonds_to_the_centre_Å": {"H₂O": [1.981, 1.982, 1.991, 1.997, 2.013, 2.026]}, "ωB97M-V_chemical_potential_less_that_with_no_outer_waters_kJ_per_mol": -92.7}, {"hydrogen_bonds_given_to_the_outer_waters": 12, "hydrogen_bonds_taken_from_them": 1, "ωB97M-V_charge_on_them_e": 1.04, "B3LYP-D4_bonds_to_the_centre_Å": {"H₂O": [1.988, 1.988, 1.991, 1.993, 2.008, 2.031]}, "ωB97M-V_chemical_potential_less_that_with_no_outer_waters_kJ_per_mol": -103.5}]}, {"species": "H₃SiO₄⁻", "spin": "singlet", "the_ligands'_movable_protons_are_on": {"O": 3}, "most_positive_proton": {"on": "O", "ωB97M-V_charge_e": 0.409, "B3LYP-D4_bond_length_Å": 0.968}, "ωB97M-V_most_negative_donor's_charge_e": -1.24, "ωB97M-V_levels_eV": {"highest filled": -9.673, "lowest empty": 0.75}, "ωB97M-V_dipole_D": 2.56, "ωB97M-V_SMD_solvation_energy_kJ_per_mol": -328.1, "CCSD_T1_diagnostic": 0.0133, "B3LYP-D4_zero_point_energy_kJ_per_mol": 118.1, "symmetry_number": 3, "searched": {"relaxations by the learned potential": 176, "constitutions ranked by DFT": 1, "forms that DFT began to relax": 5}, "its_clusters_with_outer_waters": [{"hydrogen_bonds_given_to_the_outer_waters": 3, "hydrogen_bonds_taken_from_them": 6, "ωB97M-V_charge_on_them_e": -0.26, "ωB97M-V_chemical_potential_less_that_with_no_outer_waters_kJ_per_mol": -28.3}, {"hydrogen_bonds_given_to_the_outer_waters": 3, "hydrogen_bonds_taken_from_them": 6, "ωB97M-V_charge_on_them_e": -0.26, "ωB97M-V_chemical_potential_less_that_with_no_outer_waters_kJ_per_mol": -24.0}, {"hydrogen_bonds_given_to_the_outer_waters": 3, "hydrogen_bonds_taken_from_them": 6, "ωB97M-V_charge_on_them_e": -0.25, "ωB97M-V_chemical_potential_less_that_with_no_outer_waters_kJ_per_mol": -29.5}]}, {"species": "[Ga(H₃SiO₄)(H₂O)₅]²⁺", "spin": "singlet", "coordination_number": 6, "shape": "octahedral", "opposite_each_other": ["H₂O and H₂O", "H₂O and H₂O", "H₂O and O of H₃SiO₄"], "bonds_to_the_centre": [{"donor": "O of H₃SiO₄", "B3LYP-D4_lengths_Å": [1.868], "ωB97M-V_bond_orders": [0.59]}, {"donor": "H₂O", "B3LYP-D4_lengths_Å": [2.019, 2.028, 2.032, 2.034, 2.042], "ωB97M-V_bond_orders": [0.38, 0.38, 0.37, 0.38, 0.38]}], "ωB97M-V_charges_e": {"Ga": 1.38, "H₃SiO₄": -0.47, "H₂O, on average": 0.22}, "the_ligands'_movable_protons_are_on": {"O": 3}, "most_positive_proton": {"on": "O", "ωB97M-V_charge_e": 0.454, "B3LYP-D4_bond_length_Å": 0.974}, "ωB97M-V_levels_eV": {"highest filled": -11.667, "lowest empty": 0.185}, "ωB97M-V_dipole_D": 16.5, "ωB97M-V_SMD_solvation_energy_kJ_per_mol": -963.3, "CCSD_T1_diagnostic": 0.0112, "B3LYP-D4_zero_point_energy_kJ_per_mol": 460.5, "symmetry_number": 4, "searched": {"relaxations by the learned potential": 660, "constitutions ranked by DFT": 27, "forms that DFT began to relax": 6}, "B3LYP-D4_harmonic_wavenumbers_cm⁻¹": "30 86 100 106 119 137 142 149 164 176 183 185 197 208 217 229 244 255 269 312 326 338 343 357 390 394 402 406 414 420 469 492 519 538 641 696 712 726 765 790 806 812 859 865 907 915 957 1033 1583 1584 1596 1608 1638 3348 3357 3718 3720 3724 3764 3769 3790 3791 3796 3799 3803 3807", "B3LYP-D4_atoms_Å": "Ga 0.000 0.000 0.000; O -1.679 -0.446 -0.687; Si -2.835 0.508 -1.242; O -2.142 1.363 -2.481; O -3.238 1.512 0.007; O -4.206 -0.240 -1.713; O 0.975 -1.433 -1.061; O -0.201 -1.309 1.523; O -0.778 1.471 1.183; O 1.796 0.474 0.815; O 0.405 1.271 -1.536; H -2.628 2.063 -2.943; H -3.845 2.257 -0.116; H -4.202 -0.786 -2.514; H 1.540 -2.052 -0.567; H 1.504 -1.115 -1.814; H 0.611 -1.627 1.957; H -0.742 -2.094 1.326; H -0.306 2.322 1.187; H -1.717 1.669 0.934; H 1.883 1.319 1.291; H 2.559 0.414 0.213; H 0.838 2.109 -1.300; H -0.414 1.494 -2.049", "its_clusters_with_outer_waters": [{"hydrogen_bonds_given_to_the_outer_waters": 11, "hydrogen_bonds_taken_from_them": 2, "ωB97M-V_charge_on_them_e": 0.82, "B3LYP-D4_bonds_to_the_centre_Å": {"O of H₃SiO₄": [1.912], "H₂O": [1.988, 2.005, 2.036, 2.046, 2.049]}, "ωB97M-V_chemical_potential_less_that_with_no_outer_waters_kJ_per_mol": -59.5}], "the_first_cluster's_B3LYP-D4_atoms_Å": "Ga 0.000 0.000 0.000; O -1.824 -0.284 -0.497; Si -2.937 0.805 -0.916; O -2.365 1.527 -2.292; O -3.027 1.930 0.286; O -4.424 0.178 -1.125; O 0.718 -1.498 -1.093; O -0.174 -1.208 1.590; O -0.539 1.558 1.216; O 1.912 0.467 0.559; O 0.244 1.200 -1.627; H -2.808 2.340 -2.637; H -3.395 2.834 0.081; H -4.541 -0.645 -1.671; H 1.165 -2.246 -0.608; H 1.275 -1.274 -1.889; H 0.694 -1.395 2.027; H -0.551 -2.116 1.369; H 0.092 2.319 1.229; H -1.447 1.893 0.995; H 1.972 1.382 0.934; H 2.568 0.463 -0.201; H 0.878 1.964 -1.602; H -0.613 1.497 -2.021; O -4.655 -2.157 -2.443; H -3.784 -2.517 -2.144; H -4.589 -2.096 -3.408; O 1.653 3.100 1.132; H 2.097 3.708 1.742; H 1.921 3.347 0.216; O -2.210 -2.805 -1.365; H -1.560 -2.969 -2.066; H -2.035 -1.868 -1.072; O 1.821 -3.484 0.320; H 2.547 -4.004 -0.056; H 2.197 -2.991 1.084; O -0.937 -3.657 0.952; H -1.419 -3.495 0.108; H -0.024 -3.884 0.681; O 2.274 -0.972 -3.195; H 1.843 -0.563 -3.961; H 2.719 -1.795 -3.528; O -4.029 4.313 -0.399; H -3.896 4.285 -1.374; H -3.499 5.064 -0.091; O 3.523 -3.255 -3.934; H 4.250 -3.124 -4.563; H 2.944 -3.905 -4.363; O 3.574 0.669 -1.492; H 4.513 0.449 -1.389; H 3.215 0.068 -2.194; O 2.204 3.035 -1.522; H 2.888 2.330 -1.617; H 2.358 3.672 -2.236; O 2.402 -1.668 2.312; H 2.836 -1.626 3.178; H 2.601 -0.828 1.852; O -3.600 3.828 -3.110; H -4.404 3.728 -3.646; H -3.043 4.451 -3.603"}], "run_times": ["a search by a learned potential (OrbMol-v2, with a cheap continuum), with single points by B3LYP-D4 in C-PCM water in PySCF, 3 runs (3 to 22 atoms): 18 to 231 s each on 8 vCPUs (AMD EPYC).", "relaxation of the likeliest forms by B3LYP-D4 in C-PCM water, in PySCF, 2 runs (19 to 24 atoms): 287 to 486 s each on 8 vCPUs (AMD EPYC).", "a search by a learned potential (OrbMol-v2, with a cheap continuum), with single points and forces by B3LYP-D4 in C-PCM water in PySCF (22 atoms): 124 s on 8 vCPUs (Intel Xeon).", "relaxation of the likeliest forms by B3LYP-D4 in C-PCM water, in PySCF, 2 runs (3 to 8 atoms): 17 to 177 s each on 4 vCPUs (AMD EPYC).", "vibrations by B3LYP-D4 in C-PCM water, in PySCF, 2 runs (3 to 8 atoms): 5 to 91 s each on 4 vCPUs (AMD EPYC).", "def2-TZVPD single points in PySCF, in four functionals in SMD water, and in ωB97M-V also in C-PCM and a vacuum, 11 runs (3 to 24 atoms): 11 to 1,077 s each on 4 vCPUs (AMD EPYC, Intel Xeon).", "vibrations by B3LYP-D4 in C-PCM water, in PySCF, 2 runs (19 to 24 atoms): 291 to 823 s each on 16 vCPUs (Intel Xeon).", "a search of outer waters by a learned potential (OrbMol-v2, with a cheap continuum), 7 runs (44 to 60 atoms): 609 to 1,667 s each on 32 vCPUs (AMD EPYC, Intel Xeon).", "relaxation with outer waters by B3LYP-D4 in C-PCM water, in PySCF, 6 runs (44 to 55 atoms): 348 to 1,029 s each on 16 vCPUs (AMD EPYC, Intel Xeon).", "vibrations with outer waters by B3LYP-D4 in C-PCM water, in PySCF, 12 runs (44 to 60 atoms): 1,371 to 3,063 s each on 32 vCPUs (AMD EPYC, Intel Xeon).", "def2-TZVPD single points in PySCF, in three functionals in SMD water, 6 runs (44 to 55 atoms): 546 to 1,044 s each on 16 vCPUs (AMD EPYC, Intel Xeon).", "a search by a learned potential (OrbMol-v2, with a cheap continuum), with single points by B3LYP-D4 in C-PCM water in PySCF (24 atoms): 350 s on 16 vCPUs (AMD EPYC).", "a search by a learned potential (OrbMol-v2, with a cheap continuum), with single points and forces by B3LYP-D4 in C-PCM water in PySCF, 2 runs (24 atoms): 256 to 316 s each on 16 vCPUs (AMD EPYC).", "relaxation with outer waters by B3LYP-D4 in C-PCM water, in PySCF (60 atoms): 948 s on 32 vCPUs (AMD EPYC).", "def2-TZVPD single points in PySCF, in three functionals in SMD water (60 atoms): 1,029 s on 32 vCPUs (AMD EPYC)."]}